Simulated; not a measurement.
{"property": "capture of carriers at a defect's level", "host": "α-Al₂O₃", "formula": "Al2O3", "space_group": "R-3c", "defect": "Cl on a site of O next to Mg on a site of Al", "symbol": "Cl_O–Mg_Al", "level": "(+1/0)", "series": ["Capture at the levels of Cl_O–Mg_Al in α-Al₂O₃", "Capture at the (+1/0) level of Cl_O in α-Al₂O₃, alone and with a neighbouring defect", "Capture at the (+1/0) level of Mg_Al in α-Al₂O₃, alone and with a neighbouring defect"], "method": "Every value is calculated by DFT, and not measured, in our plane-wave PAW DFT code. Each is under its method's name: the screened hybrid HSE06; DD-r²SCAN, which is r²SCAN with a share of 1/ε∞ = 0.322 of unscreened exact exchange; the middle-range hybrid HISS; or plain r²SCAN, whose gap is too narrow. The cell has 190 sites, on r²SCAN's lattice, with one mean-value k-point and smooth cutoffs centred on 510 eV (HSE06 and HISS) and 540 eV (DD-r²SCAN and r²SCAN). Each charge's start came from a search of many sites, shapes and spins in r²SCAN and HSE06, on an earlier build. HSE06 relaxed those starts. To find two states that a downhill path joins, one charge's structure is then given the other charge and relaxed. Each method relaxed both states at those spins, and followed each along the line through the minima, with closed shells kept unpolarised. Lower electronic states were searched for at both minima's structures, and not at the other points. The points take a looser SCF tolerance than the default, which moved a test's energy by under 0.2 meV. Where the carrier leaves its orbital on the defect, the difference of the two curves is extended as a straight line. Levels have Kumagai and Oba's correction (Phys. Rev. B 89, 195205), and count from that method's own band edges. The ions beyond the cell are added, as a second vibration that a point charge displaces, to the relaxation energies, Huang–Rhys factors, light, barriers and cross-sections. Cross-sections follow Alkauskas, Yan and Van de Walle (Phys. Rev. B 90, 075202), on each method's anharmonic curves. All take HSE06's electron–phonon coupling with the bands within 26 meV of the edge, uncorrected for the cell's charge, and a point charge's Sommerfeld factor at HSE06's harmonic mean mass. That analysis is by our own code. There is no spin–orbit coupling, dispersion term, vibrational entropy or narrowing of the gap by vibrations.", "lab_check": {"result": "This kind missed most of the marks that were set before it was compared with measurements. Only its levels passed. The figures are HSE06's, mostly for Si, Ge and GaN, and no gate oxide or silicon nitride was checked.", "levels": "Passed in HSE06 and DD-r²SCAN, and missed in the other two. 55 of 57 were found, and missed by 0.13 eV on average (10% of the gap), and by up to 0.67. DD-r²SCAN's missed by 0.13, HISS's by 0.18 and r²SCAN's by 0.28. Differences within a host missed by 0.14 eV, which is 90% of their mean size, though those over 0.2 eV had the right sign in 93% of pairs. The only three in oxides (Ga₂O₃ and ZnO) were all about 0.4 eV too shallow (34 to 71% of their depth). HSE06's gaps of GaN and AlN are 8% too narrow, and the other hybrids' 5 to 16% too wide. Oxides' gaps may be further off.", "relaxation_energies": "Missed. 20 were too large by 0.17 eV on average (53% of the measured mean), as an offset and not a factor, and the other hybrids' were larger still. In GaN about 0.07 eV of that comes from how the measured ones are defined. Changes within a host were good to 28%, and those over 0.1 eV had the right sign in 96% of pairs. Ten phonon energies were 37% too low, largely as they leave out the ions beyond the cell.", "light": "Missed. All 16 energies were too low, by 0.45 eV on average (17%; DD-r²SCAN's missed by 12% and HISS's by 11%) and by up to 1.3 in ZnO, though changes over 0.2 eV within a host all had the right sign. Ten widths in GaN were within 11% on average, but their order was unreliable.", "cross_sections": "Missed badly. 30 of 44 got a value. The 16 that release under three times their relaxation energy were off by a median factor of 10, and by up to 10⁵. The other 14 were off by a median factor of about 6,000, and by up to 10¹⁰ or more, nearly all too low, as were all 7 at attractive centres.", "barriers": "Missed. The cross-sections' own had a value for only 11, which missed by 0.02 eV on average, or as much as their size. Of the 16 classical barriers on the curves, 8 were under 0.1 eV, and the rest were 0.12 to 2.3 eV. So a high barrier or a small cross-section here doesn't show that the real capture is slow."}, "known_error": "A random sample, of 69 levels of 25 defects, was repeated in HSE06 in a cell about twice as large, at one k-point. In gaps over 2 eV the levels moved by 0.3% of the gap on average, the relaxation energies by 1.5% of their mean and the barriers by 5% of theirs. In narrower gaps those were 1.3%, 7% and 27%, the last mostly in a few cases. Cross-sections typically moved under twofold, but at worst by over 10⁵ (in Ge). By the later, fuller set of those repeats, about one in nine distances between the minima, and one in seven Huang–Rhys factors, moved by 10% or more. Searching 26 crossings in all coordinates changed their barriers by about 20% of their mean, and lowered 5 by over 0.1 eV. In a small cell, VASP's HSE06 repeated 172 sums of the two relaxation energies to 0.3% of their mean in the wider gaps, and to 0.5% in the narrower. In one more it ended in another electronic state, and was 55% higher. A barrier that rests on an extended curve is rough. Searching 61 defects again, with three times the random moves, found a lower state at 7 of their 183 stable charges (4%).", "definitions": "Q is the mass-weighted distance along the straight line from the higher charge's minimum (x = 0) to the lower's (x = 1). A charge's relaxation energy is its energy at the other's structure above its own minimum. Its phonon energy is from the cell's curvature along Q about that minimum, and its Huang–Rhys factor counts the phonons in its relaxation. A barrier on the curves is the least classical energy at which the two states meet, with the carrier at its band's edge. Tunnelling or a crossing off the line can make a real activation energy far lower, and a repulsive centre's field adds to it. Marcus's is (released − λ)²/4λ, for the mean relaxation energy λ, where the two are within twofold. A capture is inverted if it releases more than the final charge's relaxation energy. Light's energies are vertical ones, between the level and that band's edge. They're given where they lie in the gap and both charges keep the carrier on the defect, and don't show that it glows. A width is at half height, for a Gaussian. It takes one vibration along the line for all those in the cell, and so is narrower than they would give wherever soft and stiff ones both take part. A cross-section is for direct capture by many phonons alone, into one final structure, and is the coefficient over √(3kT/m), with the density-of-states mass. It leaves out capture through excited or hydrogen-like states, other vibrations, Auger capture and light, so a real one can be far larger. The carrier is taken to be in its band, though many oxides trap holes by themselves. A host's atom between the sites, with an empty site beside it, has sometimes just swung aside by about 1 Å, with its bonds whole. A small v is a vacancy.", "notes_with_values_in_HSE06_unless_they_name_another_method": ["Some of these results are doubtful; see the notes after them."], "band_gap_eV": {"HSE06": 8.11, "DD-r²SCAN": 10.15, "HISS": 9.45, "r²SCAN": 7.15}, "level_above_valence_band_eV": {"HSE06": 0.52, "DD-r²SCAN": 1.54, "HISS": 0.99, "r²SCAN": -0.08}, "distance_between_the_minima_u½Å": {"HSE06": 1.98, "DD-r²SCAN": 2.13, "HISS": 2.12, "r²SCAN": 1.52}, "longest_move_of_an_atom_Å": {"HSE06": 0.22, "DD-r²SCAN": 0.23, "HISS": 0.23, "r²SCAN": 0.17}, "part_of_each_relaxation_energy_from_ions_beyond_the_cell_eV": 0.39, "states": [{"charge": 1, "net_spin_μB": 1, "structure_in_HSE06": "One Mg lies 0.41 Å from a 6-fold site of Al, with 4 O at 1.85 to 2.21 Å and 1 Cl at 2.32 Å. One Cl lies on a 4-fold site of O, with 3 Al at 2.13 to 2.26 Å, 1 Mg at 2.32 Å and 5 O at 2.63 to 2.75 Å. Those two atoms are 2.32 Å apart.", "relaxation_is_a_rough_one_from_an_extended_curve_in": "HSE06, DD-r²SCAN, HISS and r²SCAN", "relaxation_energy_eV": {"HSE06": 1.36, "DD-r²SCAN": 1.64, "HISS": 1.62, "r²SCAN": 0.9}, "phonon_energy_meV": {"HSE06": 46, "DD-r²SCAN": 49, "HISS": 49, "r²SCAN": 33}, "Huang_Rhys_factor": {"HSE06": 25.0, "DD-r²SCAN": 29.0, "HISS": 29.0, "r²SCAN": 19.0}}, {"charge": 0, "net_spin_μB": 0, "structure_in_HSE06": "One Mg lies on a 6-fold site of Al, with 5 O at 1.86 to 2.22 Å and 1 Cl at 2.29 Å. One Cl lies on a 4-fold site of O, with 3 Al at 2.12 to 2.24 Å, 1 Mg at 2.29 Å and 6 O at 2.70 to 2.75 Å. Those two atoms are 2.29 Å apart.", "relaxation_energy_eV": {"HSE06": 1.66, "DD-r²SCAN": 1.82, "HISS": 1.82, "r²SCAN": 1.18}, "phonon_energy_meV": {"HSE06": 54, "DD-r²SCAN": 54, "HISS": 54, "r²SCAN": 55}, "Huang_Rhys_factor": {"HSE06": 27.0, "DD-r²SCAN": 30.0, "HISS": 30.0, "r²SCAN": 18.0}}], "electron_capture": {"reaction": "Cl_O–Mg_Al(+1) + e⁻ → Cl_O–Mg_Al(0)", "centre": "attractive", "energy_released_eV": {"HSE06": 7.59, "DD-r²SCAN": 8.61, "HISS": 8.45, "r²SCAN": 7.23}, "barrier_on_the_curves_eV": {"HSE06": "over 2.5", "DD-r²SCAN": "over 2.5", "HISS": "over 2.5", "r²SCAN": "over 2.5"}, "Marcus's_barrier_eV": {"HSE06": "over 2.5", "DD-r²SCAN": "over 2.5", "HISS": "over 2.5", "r²SCAN": "over 2.5"}, "emitted_light_eV": {"HSE06": 5.93, "DD-r²SCAN": 6.79, "HISS": 6.64, "r²SCAN": 6.04}, "its_width_at_0_K_eV": {"HSE06": 0.8, "DD-r²SCAN": 0.79, "HISS": 0.8, "r²SCAN": 0.77}, "doubts_on_the_cross_section": "In HSE06 the capture releases over three times its relaxation energy, where one vibration gives far too little, and other routes usually take over. An attractive centre often captures much faster through its hydrogen-like states.", "direct_multiphonon_cross_section_at_300_K_cm²": {"HSE06": "under 1e-24", "DD-r²SCAN": "under 1e-24", "HISS": "under 1e-24", "r²SCAN": "under 1e-24"}, "in_HSE06": {"coupling_eV_per_u½Å": 0.018, "coupling_taken_at": "Cl_O–Mg_Al(+1)", "Sommerfeld_factor_at_300_K": 10.0}}, "hole_capture": {"reaction": "Cl_O–Mg_Al(0) + h⁺ → Cl_O–Mg_Al(+1)", "centre": "neutral", "energy_released_eV": {"HSE06": 0.52, "DD-r²SCAN": 1.54, "HISS": 0.99, "r²SCAN": -0.08}, "barrier_rests_on_an_extended_curve_in": "HSE06, DD-r²SCAN, HISS and r²SCAN", "barrier_on_the_curves_eV": {"DD-r²SCAN": 0.0, "HISS": 0.07}, "Marcus's_barrier_eV": {"HSE06": 0.16, "DD-r²SCAN": 0.01, "HISS": 0.08, "r²SCAN": 0.3}, "absorbed_light_that_frees_the_carrier_eV": {"HSE06": 2.18, "DD-r²SCAN": 3.36, "HISS": 2.81, "r²SCAN": 1.11}, "direct_multiphonon_cross_section_at_300_K_cm²": {"HSE06": 5.4e-17, "DD-r²SCAN": 5e-15, "HISS": 6.5e-16, "r²SCAN": 1.5e-19}, "its_range_among_the_hybrids_in_decades": 2.0, "in_HSE06": {"coupling_eV_per_u½Å": 0.023, "coupling_taken_at": "Cl_O–Mg_Al(+1)", "Sommerfeld_factor_at_300_K": 1.0, "coefficient_at_300_K_cm³_per_s": 4.3e-10, "cross_section_cm²": {"150 K": 3.3e-17, "450 K": 9.6e-17}, "its_activation_energy_near_300_K_eV": 0.03}}, "agreement_between_methods": {"the_level_lies": {"in the gap's lower half": "HSE06, DD-r²SCAN and HISS", "outside the gap": "r²SCAN"}, "the_lower_barrier_on_the_curves_is": {"the hole's": "HSE06, DD-r²SCAN, HISS and r²SCAN"}, "the_electron's_capture_is": {"inverted": "HSE06, DD-r²SCAN, HISS and r²SCAN"}, "the_hole's_capture_is": {"not inverted": "HSE06, DD-r²SCAN, HISS and r²SCAN"}, "range_of_λ_among_the_hybrids_as_percent_of_its_mean": 13}, "atoms_in_HSE06": {"orbital_that_takes_the_carrier": "By Löwdin's projections at x = 0.5 and one k-point, which can make like atoms differ, it has 53% on O5 (mostly p) and 21% on O7 (mostly p), and 7% on the half of the atoms that is furthest from the defect.", "bonds_and_near_distances_that_change_most_Å_from_+1_to_0": ["O5–Mg1 2.622 → 2.218", "O5–O7 2.36 → 2.66", "O7–Al6 2.083 → 1.968", "Al4–O5 1.956 → 1.845", "Al5–O8 1.857 → 1.954", "Al4–O6 1.912 → 2.008", "O5–Al3 2.017 → 1.924"], "columns": "atom | place at x = 0, in Å from the defect's middle | move to x = 1, in Å | moments at x = 0 and 1, in μB | Bader charges likewise", "nearest_atoms": ["Mg1 | 0.33 0.72 0.84 | 0.09 0.01 -0.17 | 0.01 0.00 | 1.74 1.74", "Cl1 | -0.33 -0.72 -0.84 | -0.06 -0.04 -0.02 | 0.01 0.00 | -0.91 -0.92", "O1 | 1.25 2.27 1.31 | -0.03 0.01 0.03 | 0.01 0.00 | -1.72 -1.72", "O2 | -1.47 0.48 1.38 | 0.06 0.00 -0.01 | 0.00 0.00 | -1.71 -1.71", "O3 | 1.41 -0.82 1.31 | -0.02 -0.01 0.01 | 0.01 0.00 | -1.71 -1.72", "Al1 | 0.53 -2.38 -1.87 | 0.01 0.00 -0.01 | 0.00 0.00 | 2.57 2.57", "Al2 | -2.26 -0.76 0.15 | 0.00 0.00 0.01 | 0.00 0.00 | 2.58 2.57", "O4 | -0.24 1.90 -0.94 | -0.06 0.03 0.01 | 0.03 0.00 | -1.69 -1.71", "Al3 | 0.48 0.74 -2.36 | 0.04 0.00 0.09 | 0.01 0.00 | 2.58 2.58", "O5 | 2.06 0.59 -1.12 | -0.14 0.04 0.16 | 0.62 0.00 | -1.16 -1.71", "Al4 | 2.83 -0.81 0.01 | -0.07 0.08 -0.06 | 0.01 0.00 | 2.59 2.59", "Al5 | 2.89 2.13 -1.76 | -0.05 -0.11 0.04 | 0.01 0.00 | 2.59 2.59", "O6 | 3.55 -2.04 1.28 | 0.00 0.02 -0.01 | 0.00 0.00 | -1.72 -1.72", "O7 | 3.50 0.71 -2.99 | 0.04 0.04 -0.07 | 0.23 0.00 | -1.53 -1.73", "Al6 | 2.77 2.04 -4.42 | 0.04 -0.02 0.04 | 0.00 0.00 | 2.59 2.59", "O8 | 3.54 3.29 -3.05 | 0.00 -0.02 0.02 | 0.00 0.00 | -1.73 -1.72"]}, "curves_in_HSE06": {"columns": "x | Q in u½Å | the cell's energy in eV above its own minimum, of Cl_O–Mg_Al(+1) | of Cl_O–Mg_Al(0). Brackets mark a point that the curve leaves out, as one charge's electrons are changing their state there or before it, and a dash one that wasn't obtained.", "points": ["-1.53 | -3.03 | 2.616 | 8.088", "-1.14 | -2.26 | 1.410 | 5.727", "-0.76 | -1.50 | 0.609 | 3.857", "-0.39 | -0.76 | 0.153 | 2.400", "0.00 | 0.00 | 0.000 | 1.263", "0.25 | 0.50 | 0.060 | 0.718", "0.50 | 0.99 | 0.228 | 0.324", "0.75 | 1.49 | (0.458) | 0.082", "1.00 | 1.98 | (0.607) | 0.000", "1.33 | 2.63 | (0.778) | 0.151", "1.65 | 3.26 | (1.232) | 0.621", "1.95 | 3.87 | (2.021) | 1.434", "2.24 | 4.45 | (3.213) | 2.652"]}, "host_crystal": {"primitive_cell_Å": ["-4.7596 0.0000 0.0000", "2.3798 -4.1219 0.0000", "-2.3798 1.3740 4.3321"], "supercell_matrix": [[-2, -3, -1], [0, 2, -1], [3, 0, -1]], "nearest_image_Å": 12.7, "means_over_directions_in_r²SCAN": {"optical_permittivity": 3.1, "static_permittivity": 10.1, "mean_longitudinal_optical_phonon_meV": 108}, "masses_of_one_band_and_valley_in_HSE06": {"electron": {"density_of_states": 0.38, "harmonic_mean": 0.38}, "hole": {"density_of_states": 2.1, "harmonic_mean": 0.9}}}, "notes_on_the_results": {"notes_with_values_in_HSE06_unless_they_name_another_method": ["Cl_O–Mg_Al(+1) is never the lowest charge (a negative U), by at least 0.09 eV: +2 and 0 are equal at 0.61 eV from the valence band's edge.", "In r²SCAN the level lies outside the gap, so one of the two charges would give up its carrier to a band."]}, "run_times": ["HSE06 relaxation and search for lower electronic states in our DFT code, 3 runs (190 atoms): 23 to 29 s each on one H100.", "HSE06 in our DFT code: both charges' relaxations, the points of both curves, and the searches for lower electronic states (190 atoms): 182 s on one H100.", "HSE06 relaxation of the perfect supercell, and band edges in the primitive cell, in our DFT code (190 atoms): 22 s on one H200.", "HSE06 electron–phonon couplings with the band edges in our DFT code (190 atoms): 96 s on one H100.", "DD-r²SCAN in our DFT code: both charges' relaxations, the points of both curves, and the searches for lower electronic states (190 atoms): 238 s on one H100.", "DD-r²SCAN relaxation of the perfect supercell, and band edges in the primitive cell, in our DFT code (190 atoms): 14 s on one H200.", "HISS in our DFT code: both charges' relaxations, the points of both curves, and the searches for lower electronic states (190 atoms): 229 s on one H100.", "HISS relaxation of the perfect supercell, and band edges in the primitive cell, in our DFT code (190 atoms): 28 s on one H200.", "r²SCAN in our DFT code: both charges' relaxations, the points of both curves, and the searches for lower electronic states (190 atoms): 614 s on 32 vCPUs (Intel Xeon 6975P-C).", "r²SCAN relaxation of the perfect supercell, and band edges in the primitive cell, in our DFT code (190 atoms): 12 s on 32 vCPUs (AMD EPYC)."]}